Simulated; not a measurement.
{"formula": "CsF", "space_group": "Fm-3m", "property": "the electronic and static permittivities, Born charges and optical vibrations at Γ", "method": {"name": "the dielectric response, starting from the crystal as relaxed in PBE", "program": "our DFT code", "run_in": "PBE", "as_run": ["Our DFT code calculated the response to a field and the vibrations at Γ by perturbation theory in PBE, for the relaxed crystal."], "by_quantity": ["birefringence: PBE, of the electrons alone, at long wavelengths; in size", "refractive index: PBE, of the electrons alone, at long wavelengths"], "in_general": "Perturbation theory gives the electronic permittivity and, except in most magnets, the Born charges. Where it can't take the ground state's functional, another stands in. Harmonic vibrations give the ions' part. Against measurements, r²SCAN's electronic permittivity was typically 5% off (HSE06's 2%), at worst 31% high or 66% low, and the top frequency 3%. Across 120 crystals, r²SCAN's static permittivity was typically 4% off below 20, and 21% above. Our DFT code gives the electrons' response and force constants. A repeat uses VASP. Our own scripts take slopes where runs give only forces or Berry phases, impose symmetry and sum rules, find the modes, and apply Gonze and Lee's formulas."}, "notes": ["Our DFT code calculated the response to a field and the vibrations at Γ by perturbation theory in PBE, for the relaxed crystal."], "structure": {"cell": {"a": 6.119}, "sites": [["Cs", "4a", 0, 0, 0], ["F", "4b", 0.5, 0.5, 0.5]], "relaxed_in": "PBE", "starting_structure": "a measured one from the Crystallography Open Database"}, "values": {"electronic_permittivity": 2.29, "static_permittivity": 11.1, "refractive_index": 1.514, "birefringence": 0, "lowest_optical_vibration_at_Γ_in_cm⁻¹": 99, "highest_vibration_at_Γ_without_the_longitudinal_shift_in_cm⁻¹": 99, "highest_vibration_at_Γ_with_the_longitudinal_shift_in_cm⁻¹": 219}, "notes_on_the_results": {"notes": ["Electronic permittivity ε∞, with the ions held: 2.29. Well below the gap and above the vibrations, the mean gives a refractive index of 1.514.", "Born charges in e, as means over directions: Cs +1.30, F −1.30.", "Static permittivity, with the ions free and the cell held: 11.1. The ions' part comes from the vibration at 99 cm⁻¹, whose kinetic energy is 87% F and 13% Cs.", "Optical vibrations at Γ, without the longitudinal shift, in cm⁻¹: 99* (×3). Those marked * are infrared-active. With the field that a long polar wave brings, the highest frequency in any direction is 219 cm⁻¹."]}, "run_times": {"this_calculation": ["Our DFT code, PBE DFPT Γ-point phonons, permittivity and Born charges with their ground state (2 atoms, 6×6×6 k-mesh): 8 s on 4 vCPUs (Intel Xeon)."]}}